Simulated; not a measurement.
{"formula": "Mg2Ga3CrS8", "space_group": "R-3m", "property": "orbital make-up of the electronic states", "method": {"name": "r²SCAN, with Löwdin's projections of the states", "program": "our DFT code", "known_error": "In our tests on 61 crystals, our DFT code and VASP agreed within 0.05 eV on a centre and 1 point on a share nine times in ten, but another choice of orbitals often changes a share by 10 to 60% of itself, and typically moves a centre by 0.1 eV, or by 0.3 for an early metal's d and 0.7 for a metal's p."}, "notes": ["Our DFT code projects the states on free atoms' orbitals, made orthogonal by Löwdin's method, and our own script averages over energy, so counts and shares are approximate.", "A shell's centre is the mean energy of the middle 80% of its filled states, over all its element's atoms, and its marks are the means around their 10% and 90% points. Its count includes its share of the bonds, so a formally empty shell has one too.", "Energies are from the valence-band top, and states are counted down to −17 eV. A shell may have gaps between its marks, so its centre is a mean and needn't be a level. Weight in a distant band can pull a mark far out, and the centre too.", "The shares of the highest filled and the lowest empty state are means over any states that are degenerate with them. Those within 0.3 eV can differ, since a flatter band nearby can outweigh that state.", "The rest of the states lies in shells that aren't named, such as most elements' outer s, or in no orbital, as between the atoms. Most metals' empty p shells aren't projected on, so their neighbours' counts and shares take in part of that weight.", "The remaining notes are on the crystal's structure and ground state.", "r²SCAN can choose the wrong magnetic order, or give one to a crystal that really has none."], "caution": "The crystal's structure or ground state is in some doubt; see the notes after the results.", "values": {"filled_shells": {"Ga 4s": {"electrons_per_atom": 0.9, "centre_eV": -6.83, "lower_mark_eV": -13.3, "upper_mark_eV": -3.7}, "Ga 4p": {"electrons_per_atom": 1.7, "centre_eV": null, "lower_mark_eV": null, "upper_mark_eV": -1.5}, "Cr 3d": {"electrons_per_atom": 4.6, "centre_eV": -1.7, "lower_mark_eV": -4.6, "upper_mark_eV": -0.4}, "S 3p": {"electrons_per_atom": 4.8, "centre_eV": -2.22, "lower_mark_eV": -4.9, "upper_mark_eV": -0.4}}, "shares_within_0.3_eV_of_the_valence_band_top_percent": {"S 3p": 87, "Cr 3d": 10, "Ga 4p": 1, "the rest": 2}, "shares_within_0.3_eV_of_the_conduction_band_bottom_percent": {"Ga 4s": 39, "S 3p": 32, "Cr 3d": 9, "Ga 4p": 1, "the rest": 19}, "shares_of_the_highest_filled_state_percent": {"S 3p": 84, "Cr 3d": 14, "Ga 4p": 1, "the rest": 2}, "shares_of_the_lowest_empty_state_percent": {"Ga 4s": 40, "S 3p": 32, "Cr 3d": 8, "the rest": 19}}, "structure": {"cell": {"a": 7.255, "c": 17.819}, "sites": [["Mg", "6c", 0, 0, 0.3744], ["Ga", "9d", 0.5, 0, 0.5], ["Cr", "3a", 0, 0, 0], ["S", "6c", 0, 0, 0.2387], ["S", "18h", 0.1506, 0.8494, 0.0856]], "relaxed_in": "r²SCAN", "starting_structure": "a calculated one from the Alexandria database"}, "ground_state": {"method": "r²SCAN", "program": "our DFT code", "energy_above_hull_meV_per_atom": 93, "magnetic_order": "antiferromagnetic"}, "notes_on_the_results": {"notes": ["Part of Ga 4p lies far down, among the s bands, which pull its lower mark down to −12.8 eV, and can pull its centre too, which comes out at −6.37 eV, so neither is given as a value.", "The remaining notes are on the crystal's structure and ground state.", "Without a U, the gap in r²SCAN of a compound with moments on an open d shell can be several times too narrow."]}, "run_times": {"this_property": ["Our DFT code, r²SCAN single point with density of states (28 atoms, 4×4×4 k-mesh, 9×9×9 k-mesh for the density of states, spin-polarised): 55 s on 16 vCPUs (AMD EPYC)."]}}